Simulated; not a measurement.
{"formula": "Sc2RuAl3", "space_group": "R-3m", "property": "Mössbauer parameters", "of": {"nucleus": "99Ru"}, "method": {"name": "r²SCAN", "program": "dft", "known_error": "In our tests its isomer shifts missed 11 measured ones by 0.06 mm/s on average, of a range of 1.9."}, "notes": ["The parameters are for atoms at rest. Velocities are for the γ ray of 89.4 keV. The coupling is eQVzz, for the excited level's tabulated quadrupole moment Q of +231 mb (Stone, IAEA, INDC(NDS)-0833, 2021).", "The isomer shift is against Ru metal, from the density at the nucleus by a straight line that is fitted to the measured shifts of 11 sites. Four of those are complex ions, which we calculated in salts of our own choice. We haven't compared this nucleus's calculated couplings with measured ones."], "caution": "The crystal's structure or ground state is in some doubt; see the notes after the results.", "structure": {"cell": {"a": 5.277, "c": 12.775}, "sites": [["Sc", "6c", 0, 0, 0.3722], ["Ru", "3a", 0, 0, 0], ["Al", "9d", 0.5, 0, 0.5]], "relaxed_in": "r²SCAN", "starting_structure": "a calculated one from the Alexandria database"}, "values": {"sites": {"Ru": {"isomer_shift_mm_per_s": -0.27, "quadrupole_coupling_mm_per_s": 0.12, "Vzz_1e21_V_per_m2": 1.57, "asymmetry": 0, "Vzz_axis": "along c"}}}, "ground_state": {"method": "r²SCAN", "program": "dft", "energy_above_hull_meV_per_atom": 35, "magnetic_order": "none"}, "notes_on_the_results": {"notes": ["By Löwdin's projections, Ru's d orbitals hold 7.60 electrons, and dxy + dx²−y² − (dxz + dyz)/2 − dz² is +0.03, with z along the axis of Vzz. These counts move charge from anions to cations, so they compare only between sites with like neighbours, and to about 0.03 electron. A positive imbalance makes Vzz more positive, but uneven p orbitals, which aren't counted, often outweigh it.", "The remaining notes are on the crystal's structure and ground state.", "The crystal lies 35 meV per atom above another structure of this formula, one from the Materials Project in space group P6_3/mmc."]}, "run_times": {"this_property": ["r²SCAN single point with electric field gradients (6 atoms, 16×16×16 k-mesh): 5 s on 16 vCPUs (AMD EPYC).", "r²SCAN single point with electric field gradients (6 atoms, 12×12×12 k-mesh): 18 s on 4 vCPUs (Intel Xeon).", "r²SCAN single point (6 atoms, 1,024 k-points): 16 s on 4 vCPUs (Intel Xeon).", "Together these used 3.6 vCPU-minutes."]}}